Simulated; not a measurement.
{"formula": "Na3Pb2US6", "space_group": "C2/m", "property": "refractive index and optical absorption", "method": {"name": "r²SCAN by independent particles, moved to HSE06's gap, without excitons, local fields, phonons or spin–orbit coupling", "program": "dft", "known_error": "We have no test on magnets, and in our tests on 54 other crystals with direct gaps over 1.2 eV, it missed the refractive index measured below the gap by 3% on average."}, "notes": ["Spin–orbit coupling, which is left out, splits a partly filled f shell, and may change the gap and this spectrum markedly.", "The onsets share the error of HSE06's gap. We have no test on such magnets, and in our tests on four magnetic dioxides of actinides HSE06 missed the measured gap by 0.3 eV on average.", "The remaining notes are on the crystal's structure and ground state.", "A partly filled 5f shell has several states in r²SCAN, and a calculation can end in one that is up to 0.1 eV per atom above the lowest, with another gap and another ranking of the magnetic orders.", "The ground state's moments on uranium are the spins alone, without the orbital moments that spin–orbit coupling brings. The real moments on uranium, and their order, may be quite different, or they may vanish.", "r²SCAN puts the filled 5f levels of uranium too high and the empty ones too low, so the real gap may be much wider than r²SCAN's.", "With spin–orbit coupling a gap in r²SCAN is usually too narrow, so it needn't be nearer the real one than the gap without.", "r²SCAN can choose the wrong magnetic order, or give one to a crystal that really has none."], "structure": {"cell": {"a": 7.187, "b": 12.453, "c": 6.976, "beta": 110.39}, "sites": [["Na", "2a", 0, 0, 0], ["Na", "4g", 0, 0.3295, 0], ["Pb", "4h", 0, 0.1661, 0.5], ["U", "2d", 0, 0.5, 0.5], ["S", "4i", 0.2771, 0, 0.7298], ["S", "8j", 0.2298, 0.3491, 0.7359]], "relaxed_in": "r²SCAN", "starting_structure": "a calculated one from the Alexandria database"}, "values": {"refractive_index_at_long_wavelengths": 2.51, "electronic_permittivity": 6.29, "refractive_index_at_589_nm": 2.73, "refractive_index_at_589_nm_by_polarisation": {"perpendicular to the ab plane": 2.51, "along b": 2.83, "along a": 2.85}, "birefringence_at_long_wavelengths": 0.235, "birefringence_at_589_nm": 0.338, "abbe_number": null, "onset_of_direct_absorption_at_1_per_μm_eV": 2.42, "onset_above_band_gap_eV": 0.17, "onset_of_direct_absorption_at_10_per_μm_eV": 3.04, "direct_absorption_at_589_nm_per_μm": 0, "efficiency_of_an_ideal_solar_cell_0.5_μm_thick_by_direct_absorption_percent": 13.5}, "ground_state": {"method": "r²SCAN", "program": "dft", "energy_above_hull_meV_per_atom": 0, "magnetic_order": "antiferromagnetic"}, "notes_on_the_results": {"notes": ["Every transition is moved up by 0.67 eV, which makes the least direct gap 2.25 eV, as in HSE06. That is also its band gap, to within 0.02 eV.", "The transition across r²SCAN's least direct gap is forbidden or nearly so: its Kane energy 2|p|²/m is under 0.01 eV. The first transition at that point whose mean Kane energy is 1 eV or more lies 2.13 eV higher.", "Some polarisation reaches 1 per μm at 2.39 eV, and at 2.64 eV all of them do, a spread of 0.25 eV. The first polarisation lies along b and the last nearly perpendicular to the ab plane, 90° apart.", "Up to 9 eV, the mean ε₂, smoothed by 0.1 eV, has peaks of 4.6 at 3.5 eV, 12 at 5.4 eV and 4.7 at 8.4 eV.", "The mean index rises by 0.2337 from 656 to 486 nm, for an Abbe number of 7.4, which doesn't count, since the crystal absorbs at or near those wavelengths.", "Sunlight (AM1.5G) offers 9.9 mA/cm² above the band gap of 2.24 eV, of which a film 500 nm thick on a mirror, with no reflection at its front, absorbs 7.6. With only the radiative loss of a perfect absorber with that gap, a film's efficiency would be 13.5%.", "In a magnet one shift for all transitions is crude, and those within an ion's own shell, which colour many such crystals, are missing. With Pb and uranium, spin–orbit coupling could lower the edge by anything from almost nothing to about 1.2 eV, and no value from this spectrum is corrected for that. If p, d or f levels of Pb and uranium form a band edge, spin–orbit coupling mixes them, which can brighten a weak or forbidden transition, though not one that parity forbids, and can shrink the spread between polarisations. r²SCAN misplaces the f levels of uranium, so the transitions from or to them are unreliable."]}, "run_times": {"this_property": ["HSE06 single point with band energies, 2 runs (24 atoms, 12 k-points, bands at 7 k-points, spin-polarised): 13 to 14 min each on 16 vCPUs (Intel Xeon).", "PBEsol+U single point, 2 runs (24 atoms, 9 k-points, spin-polarised): 17 to 34 s each on 4 vCPUs (Intel Xeon).", "PBEsol+U search for the lowest filling of the orbitals (24 atoms, 9 k-points, spin-polarised, light settings): 26 s on 4 vCPUs (Intel Xeon).", "r²SCAN single point with independent-particle optics, 2 runs (24 atoms, 80 k-points, spin-polarised): 56 s (1 k-point for the optics, 66 empty bands) and 39 min (131 empty bands, k·p interpolation between the k-points) on 16 vCPUs (Intel Xeon).", "Together these used 18 vCPU-hours."]}}